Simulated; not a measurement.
{"formula": "Ag3(SO4)Cl", "space_group": "P-43m", "property": "spin–orbit splittings at the band edges", "method": {"name": "r²SCAN with spin–orbit coupling", "program": "dft", "known_error": "In our tests on 11 semiconductors with no atom heavier than tellurium, r²SCAN's split-off energies were typically 5% under the measured ones (in Carrier and Wei, arXiv:cond-mat/0403409), while its gaps are usually too narrow, and its spin splittings have had only one test against measurement (Sakano et al., arXiv:1205.3005)."}, "notes": ["The bands, and so the gap, were made self-consistent with spin–orbit coupling, with no atom moved.", "The remaining notes are on the crystal's structure and ground state.", "r²SCAN puts Cu's and Ag's filled d levels too high, so such a compound's gap is typically 0.8 to 1.5 eV too narrow, and can close."], "values": {"r²SCAN_gap_without_the_coupling_eV": 1.67, "r²SCAN_gap_with_the_coupling_eV": 1.6, "valence_top_at": "M", "conduction_bottom_at": "Γ", "valence_spin_splitting_meV": 0, "valence_spin_splitting_coefficient_α_eV_Å": "under 0.05", "conduction_spin_splitting_meV": 0, "conduction_spin_splitting_coefficient_α_eV_Å": "under 0.05"}, "structure": {"cell": {"a": 5.192}, "sites": [["Ag", "3c", 0, 0.5, 0.5], ["S", "1a", 0, 0, 0], ["Cl", "1b", 0.5, 0.5, 0.5], ["O", "4e", 0.1656, 0.1656, 0.1656]], "relaxed_in": "r²SCAN", "starting_structure": "a calculated one, made by putting other elements into a structure from the Materials Project or the Crystallography Open Database and relaxing it with the learned potential PET-OMat"}, "ground_state": {"method": "r²SCAN", "program": "dft", "energy_above_hull_meV_per_atom": 34, "magnetic_order": "none"}, "notes_on_the_results": {"notes": ["Without the coupling, the valence edge at M has three levels within 272 meV. With it, the second pair of levels there lies 95 meV lower than the first, and the third 321 meV lower. The closest fit to one threefold level has a split-off energy of 120 meV, with the reverse of the coupling's sign in p orbitals. That doesn't count as a value, since unrelated levels can fit an energy so far under their spread by chance.", "Without the coupling, the conduction edge isn't a threefold level that lies clear of the other bands, so it gets no split-off energy.", "Spins at the valence edge: the band's two branches lie within 1 meV of each other. Near M they have no splitting that is linear in k, or one with a coefficient under 0.05 eV Å. The fit gives about 0.013, which is too small to be resolved here.", "Spins at the conduction edge: the band's two branches lie within 1 meV of each other. Near Γ they have no splitting that is linear in k, or one with a coefficient under 0.05 eV Å."]}, "run_times": {"this_property": ["r²SCAN+SOC single point with band energies (9 atoms, 54 k-points, with a search for the band edges over many further k-points): 18 s on 16 vCPUs (Intel Xeon)."]}}